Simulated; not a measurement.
{"formula": "MgCd2S3", "space_group": "Cmc2_1", "property": "elastic stiffness", "method": {"name": "r²SCAN, from the stresses under strains of about 1% with the atoms relaxed, at 0 K", "program": "dft", "known_error": "In our tests of r²SCAN on semiconductors and insulators without moments, the bulk modulus was typically 6% from the measured one (167 crystals), and the shear modulus 4%, mostly too high (57)."}, "notes": ["The constants are the independent ones, in Voigt's notation, with x along a and y in the plane of a and b.", "The first three moduli are a polycrystal's, as Hill's means of Reuss's and Voigt's bounds, and they give the sound speeds and the Debye temperature. The hydrostatic bulk modulus is a single crystal's, in the limit of zero pressure. The minimum conductivity is Cahill's estimate of what vibrations alone would carry in the same solid fully disordered, at high temperature, and isn't the crystal's.", "An elastically stable crystal can still have unstable vibrations.", "The remaining notes are on the crystal's structure and ground state.", "The gap in r²SCAN is typically 20 to 30% too narrow, by our tests."], "structure": {"cell": {"a": 12.341, "b": 7.125, "c": 6.669}, "sites": [["Mg", "4a", 0, 0.1645, 0], ["Cd", "8b", 0.1652, 0.3313, 0.4989], ["S", "4a", 0, 0.1559, 0.3675], ["S", "8b", 0.1617, 0.3289, 0.8817]], "relaxed_in": "r²SCAN", "starting_structure": "a calculated one from the Alexandria database"}, "values": {"bulk_modulus_GPa": 60.0, "shear_modulus_GPa": 18.1, "young_modulus_GPa": 49.4, "poisson_ratio": 0.36, "elastically_stable": true, "elastic_constants_GPa": {"C11": 85.7, "C12": 50.6, "C13": 43.6, "C22": 85.7, "C23": 43.9, "C33": 92.8, "C44": 16.1, "C55": 16.0, "C66": 17.5}, "density_g_per_cm3": 3.91, "hydrostatic_bulk_modulus_GPa": 60.0, "bulk_modulus_bounds_GPa": [60.0, 60.0], "shear_modulus_bounds_GPa": [17.9, 18.3], "universal_anisotropy_index": 0.12, "bulk_over_shear_modulus": 3.31, "young_moduli_along_x_y_z_GPa": [51.4, 51.2, 64.7], "linear_compressibilities_along_x_y_z_per_TPa": [5.58, 5.54, 5.53], "longitudinal_sound_speed_km_per_s": 4.64, "transverse_sound_speed_km_per_s": 2.15, "mean_sound_speed_km_per_s": 2.42, "debye_temperature_K": 249, "minimum_lattice_thermal_conductivity_W_per_m_K": 0.59}, "ground_state": {"method": "r²SCAN", "program": "dft", "energy_above_hull_meV_per_atom": 8, "magnetic_order": "none"}, "run_times": {"this_property": ["r²SCAN relaxation in a fixed cell for the elastic constants, 3 runs (12 atoms, 72 k-points, 4 steps): 29 to 46 s each on 16 vCPUs, summing to 2.0 min.", "r²SCAN relaxation in a fixed cell for the elastic constants, 4 runs (12 atoms, 72 k-points): from 39 s to 67 s (both of those: 4 steps) on 4 vCPUs, summing to 3.3 min.", "Together these used 45 vCPU-minutes."]}}